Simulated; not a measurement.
{"formula": "HgCrIrO6", "space_group": "C2", "property": "relaxed structure and formation energy", "method": {"name": "r²SCAN", "program": "dft", "known_error": "On oxides and halides in our tests, it missed measured formation enthalpies by 0.07 eV per atom and volumes by 1% on average. Its competing phases and elements may have used any of our builds. Put on one zero, their energies agreed within 0.13 meV per atom in nine of ten, but about one magnetic run in fifty ended in another state."}, "notes": ["A learned potential took the relaxation's first steps, and DFT finished it. No distortion of lower symmetry was looked for, except any that an order of spins or orbitals brings, so the crystal may be unstable against one.", "The values with spin–orbit coupling rest on a further run, with no atom moved and the spins started along c. All the others leave it out.", "The hull is built from a list of measured and predicted phases of these elements, in the same method. Most of those were relaxed by a learned potential and then loosely by DFT, which in a few left the potential's cell as it was.", "In our tests the cohesive energies of 22 transition metals missed by 0.4 eV per atom on average, and a compound carries its elements' errors in proportion.", "A label such as O1 counts that element's sites, in the structure's order.", "Our list of phases has no other structure of this formula, so none was compared.", "Without a U, r²SCAN can turn an insulating oxide or halide with moments into a metal.", "The magnetic orders were compared without spin–orbit coupling, which is strong on Ir, and can change which is lowest.", "r²SCAN can give a metal moments that are too large, or that the real one lacks, and can choose the wrong order."], "caution": "Some of these results are doubtful; see the notes after them.", "structure": {"cell": {"a": 5.04, "b": 8.968, "c": 4.832, "beta": 94.31}, "sites": [["Hg", "2a", 0, 0, 0], ["Cr", "2b", 0, 0.6648, 0.5], ["Ir", "2b", 0, 0.3333, 0.5], ["O", "4c", 0.1377, 0.5017, 0.7225], ["O", "4c", 0.2004, 0.8105, 0.713], ["O", "4c", 0.2075, 0.1867, 0.7116]], "relaxed_in": "r²SCAN", "before_relaxation": {"source": "a calculated one from the Alexandria database", "space_group": "P312", "cell": {"a": 5.216, "c": 4.823}, "sites": [["Hg", "1a", 0, 0, 0], ["Cr", "1d", "1/3", "2/3", 0.5], ["Ir", "1f", "2/3", "1/3", 0.5], ["O", "6l", 0.3795, 0.0075, 0.7209]]}}, "values": {"formation_energy_eV_per_atom": -1.07, "energy_above_hull_meV_per_atom": 130, "cohesive_energy_eV_per_atom": 4.19, "band_gap_eV": 0.0, "states_at_fermi_level_per_eV_per_atom": 0.14, "unenhanced_sommerfeld_coefficient_mJ_per_K2_per_mol_of_atoms": 0.33, "density_g_per_cm3": 8.25, "volume_Å3_per_atom": 12.1, "magnetic_order": "antiferromagnetic", "kind_of_order_is_decided_in_this_method": true, "net_moment_μB_per_formula_unit": 0.0, "formation_energy_with_spin_orbit_eV_per_atom": -1.076, "band_gap_with_spin_orbit_eV": 0.0, "states_at_fermi_level_with_spin_orbit_per_eV_per_atom": 0.17, "dimensions_of_bonding": 3, "is_polar": true, "nearest_neighbours_Å": {"Cr–O": 1.87, "Ir–O": 1.9, "Hg–O": 2.18}, "neighbours": {"Hg": "6 O (2 at 2.18 and 4 at 2.46 Å, the nearest two 179° apart)", "Cr": "6 O (2 at 1.87 and 4 at 1.91 Å) [CrO₆ octahedron, angles 79 to 97°]", "Ir": "6 O (2 at 1.90, 2 at 1.93 and 2 at 1.95 Å) [IrO₆ octahedron, angles 78 to 97°]", "O1": "1 Cr at 1.91 Å, 1 Ir at 1.95 Å and 1 Hg at 2.18 Å", "O2": "1 Ir at 1.90 Å, 1 Cr at 1.91 Å (Ir–O–Cr 101°) and 1 Hg at 2.46 Å", "O3": "1 Cr at 1.87 Å, 1 Ir at 1.93 Å (Cr–O–Ir 102°) and 1 Hg at 2.46 Å"}, "shortest_distances_of_other_pairs_Å": {"Cr–Ir": 2.94, "Hg–Cr": 3.67, "Hg–Ir": 3.68}, "lowest_mixture_of_other_formulas": [{"formula": "HgCrO4", "space_group": "P2_1/c", "share_of_atoms": 0.667, "formation_energy_eV_per_atom": -1.325, "structure_is_from": "the Materials Project"}, {"formula": "IrO2", "space_group": "P4_2/mnm", "share_of_atoms": 0.333, "formation_energy_eV_per_atom": -0.949, "structure_is_from": "the Materials Project"}], "energy_above_that_mixture_meV_per_atom": 130}, "notes_on_the_results": {"notes": ["The states at the Fermi level are averaged over about 0.1 eV. Its bands overlap so little that this average may be what gives it most of them, so they and the Sommerfeld coefficient are only rough.", "The crystal's relaxation began in space group P312 with 9 atoms in the primitive cell, and didn't keep that symmetry.", "Through its 6 O, Hg shares corners with 6 Cr and 6 Ir. Through its 6 O, Cr shares edges with 3 Ir, and corners with 6 Hg. Through its 6 O, Ir shares edges with 3 Cr, and corners with 6 Hg.", "The formation energy is relative to solid Hg, antiferromagnetic bcc Cr, fcc Ir and O₂ molecules.", "It has no gap, as the valence and conduction bands overlap, by at least 0.10 eV.", "With spin–orbit coupling it has no gap, as the valence and conduction bands overlap by at least 0.12 eV. Without it there is none, as they overlap by at least 0.10 eV. The two overlaps come from different k-points, so a change in them needn't all be the coupling's."]}, "run_times": {"relaxation_and_ground_state": ["The learned potential PET-OMat, first guess at the structure, which DFT may not use (9 atoms): 9 s on 4 vCPUs (AMD EPYC).", "r²SCAN single point, 12 runs: from 9 s (9 atoms, 6×6×6 k-mesh, light settings) to 34 s (18 atoms, 108 k-points, spin-polarised, light settings) on 4 vCPUs (Intel Xeon), summing to 4.0 min.", "r²SCAN single point, 7 runs (18 atoms, spin-polarised): from 9 s (108 k-points, light settings) to 78 s (600 k-points) on 16 vCPUs, summing to 3.2 min.", "r²SCAN relaxation, 5 runs: from 17 s (9 atoms, 8×8×8 k-mesh, 7 steps) to 2.7 min (9 atoms, 1,100 k-points, spin-polarised, 12 steps) on 16 vCPUs (Intel Xeon), summing to 5.8 min.", "r²SCAN single point, 4 runs (9 atoms, spin-polarised, light settings): from 31 s (150 k-points) to 62 s (6×6×6 k-mesh) on 4 vCPUs (Intel Xeon), summing to 3.3 min.", "r²SCAN single point, 2 runs (spin-polarised): 56 s (9 atoms, 1,100 k-points) and 3.2 min (18 atoms, 108 k-points, light settings) on 16 vCPUs (Intel Xeon).", "r²SCAN single point with band energies, 2 runs (18 atoms, 600 k-points, spin-polarised): 65 s (bands at 20 k-points) and 2.0 min (bands at 301 k-points) on 16 vCPUs (Intel Xeon).", "r²SCAN single point with density of states (18 atoms, 90 k-points, 720-point k-mesh for the density of states, spin-polarised): 54 s on 16 vCPUs (Intel Xeon).", "r²SCAN+SOC single point with density of states (18 atoms, 90 k-points, 720-point k-mesh for the density of states): 2.4 min on 16 vCPUs (Intel Xeon).", "r²SCAN+SOC single point with band energies (18 atoms, 90 k-points, bands at 12 k-points): 37 s on 16 vCPUs (Intel Xeon).", "Together these used 5.9 vCPU-hours."]}}